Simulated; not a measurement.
{"formula": "Cs2UO2Se2", "space_group": "C2/m", "property": "refractive index and optical absorption", "method": {"name": "r²SCAN with spin–orbit coupling, by independent particles, with the shift that would give HSE06's gap without the coupling, and without excitons, local fields or phonons", "program": "dft", "known_error": "In our tests it missed 15 measured gaps of compounds of Tl, Pb or Bi by 0.4 eV on average, mostly too low, and eight refractive indices were 4% too high."}, "notes": ["Each transition is smeared by 0.1 eV, which limits how well an onset is placed.", "The remaining notes are on the crystal's structure and ground state.", "The gap in r²SCAN+rVV10 is typically 20 to 30% too narrow, by our tests.", "With spin–orbit coupling a gap in r²SCAN+rVV10 is usually too narrow, so it needn't be nearer the real one than the gap without."], "caution": "Some of these results are doubtful; see the notes after them.", "values": {"refractive_index_at_long_wavelengths": 2.13, "electronic_permittivity": 4.52, "refractive_index_at_589_nm": 2.48, "refractive_index_at_589_nm_by_polarisation": {"at 20° from a": 2.02, "at 10° from c": 2.38, "along b": 2.95}, "birefringence_at_long_wavelengths": 0.381, "birefringence_at_589_nm": 0.932, "abbe_number": null, "onset_of_direct_absorption_at_1_per_μm_eV": 2.15, "onset_above_band_gap_eV": 0.16, "onset_of_direct_absorption_at_10_per_μm_eV": 2.39, "direct_absorption_at_589_nm_per_μm": 0.56, "efficiency_of_an_ideal_solar_cell_0.5_μm_thick_by_direct_absorption_percent": 18.8}, "structure": {"cell": {"a": 13.687, "b": 4.272, "c": 8.036, "beta": 119.86}, "sites": [["Cs", "4i", 0.1784, 0, 0.7001], ["U", "2a", 0, 0, 0], ["O", "4i", 0.1475, 0, 0.0634], ["Se", "4i", 0.4581, 0, 0.7366]], "relaxed_in": "r²SCAN+rVV10", "starting_structure": "a guess, made by putting other elements into another crystal's structure, and relaxing or resizing it with learned potentials"}, "ground_state": {"method": "r²SCAN+rVV10", "program": "dft", "energy_above_hull_meV_per_atom": 0, "magnetic_order": "none"}, "notes_on_the_results": {"notes": ["Every transition is moved up by 0.91 eV, which without the coupling would make the least direct gap 2.36 eV, as in HSE06. The coupling narrows r²SCAN's least direct gap by 0.32 eV, to 1.13 eV, which the shift makes 2.04 eV. It narrows r²SCAN's band gap by 0.32 eV, and the same change turns the 2.31 eV in HSE06 into 1.99 eV.", "Some polarisation reaches 1 per μm at 2.11 eV, and at 2.39 eV all of them do, a spread of 0.28 eV. The first polarisation lies along b and the last nearly perpendicular to the bc plane, 90° apart.", "Up to 9 eV, the mean ε₂, smoothed by 0.1 eV, has 5 peaks, of which the lowest in energy and the most prominent are 3.4 at 2.6 eV, 2.8 at 3.3 eV, 2.2 at 4.8 eV and 6.4 at 8.4 eV.", "Light of 589 nm lies above the direct gap, so the index there is the real part of a complex one, which we haven't tested and which can change fast with the wavelength. The mean index rises by 0.0949 from 656 to 486 nm, for an Abbe number of 15.6, which doesn't count, since the crystal absorbs at or near those wavelengths.", "Sunlight (AM1.5G) offers 14.8 mA/cm² above the band gap of 1.99 eV, of which a film 500 nm thick on a mirror, with no reflection at its front, absorbs 12.1. With only the radiative loss of a perfect absorber with that gap, a film's efficiency would be 18.8%.", "Without the coupling, by the same functional and shift, absorption would reach 1 per μm at 2.36 eV, which is 0.05 eV above its band gap of 2.31 eV; the spread between polarisations would be 0.12 eV; the index at 589 nm would be 2.40; a film's efficiency would be 14.8%.", "With an empty 5f shell, the real absorption can begin far under HSE06's gap. UO₃'s begins about 1 eV under it (Wei et al., Chem. Sci. 16, 6744, 2025), and uranyl salts absorb from 2.5 eV (Skrodzki et al., Sci. Rep. 8, 11629, 2018), though our HSE06 gives UO₂F₂ a gap of 5.0 eV. r²SCAN misplaces the f levels of uranium, so the transitions from or to them are unreliable."]}, "run_times": {"this_property": ["r²SCAN single point, 2 runs (7 atoms): 14 s (48 k-points) and 22 s (200 k-points) on 4 vCPUs (Intel Xeon).", "r²SCAN single point with band energies, 3 runs (7 atoms, 48 k-points): from 6 s (bands at 11 k-points) to 22 s (bands at 107 k-points) on 4 vCPUs, summing to 37 s.", "HSE06 single point with band energies (7 atoms, 80 k-points, bands at 3 k-points): 83 s on 16 vCPUs (AMD EPYC).", "r²SCAN+SOC single point with band energies (7 atoms, 48 k-points, with a search for the band edges over many further k-points): 22 s on 16 vCPUs (Intel Xeon).", "r²SCAN+SOC single point with independent-particle optics (7 atoms, 108 k-points, 2,916-point k-mesh for the optics, 98 empty bands): 20 min on 32 vCPUs (Intel Xeon).", "r²SCAN single point with independent-particle optics (7 atoms, 108 k-points, 2,916-point k-mesh for the optics, 87 bands): 56 s on 16 vCPUs (AMD EPYC).", "r²SCAN single point with independent-particle optics (7 atoms, 96 k-points, 48-point k-mesh for the optics, 87 bands, k·p interpolation between the k-points): 81 s on 4 vCPUs (Intel Xeon).", "Together these used 12 vCPU-hours."]}}